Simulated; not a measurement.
{"formula": "Hf5CuSb3", "space_group": "P6_3/mcm", "property": "electric field gradients and quadrupole couplings", "method": {"name": "r²SCAN", "program": "dft", "known_error": "In our tests on 74 crystals, 83 quadrupole couplings of various elements lay typically 10% from the measured ones, and within 25% four times in five, though small ones can be far off."}, "notes": ["The gradients are for atoms at rest. Vzz is the tensor's principal value of largest size. A coupling is the size of eQVzz/h, for the isotope's tabulated quadrupole moment Q (Stone, IAEA, INDC(NDS)-0833, 2021). A site's number counts its element's sites in the structure's order.", "Spin–orbit coupling is left out, which can move the gradients at and beside Hf and Sb. In our tests it moved some heavy elements' by next to nothing, and Bi's in Bi₂Se₃ by over half."], "caution": "Some of these results are doubtful; see the notes after them.", "values": {"sites": {"Hf1": {"Vzz_1e21_V_per_m2": -7.39, "asymmetry": 0.0, "isotope": "177Hf", "quadrupole_coupling_size_MHz": 602, "highest_NQR_line_MHz": 129}, "Hf2": {"Vzz_1e21_V_per_m2": -7.73, "asymmetry": 0.06, "isotope": "177Hf", "quadrupole_coupling_size_MHz": 630, "highest_NQR_line_MHz": 135}, "Cu": {"Vzz_1e21_V_per_m2": 0.77, "asymmetry": 0.0, "Vzz_axis": "along c (towards a neighbouring Cu)", "isotope": "63Cu", "quadrupole_coupling_size_MHz": 4.11, "highest_NQR_line_MHz": 2.05}, "Sb": {"Vzz_1e21_V_per_m2": -3.78, "asymmetry": 0.9, "isotope": "121Sb", "quadrupole_coupling_size_MHz": 49.6, "highest_NQR_line_MHz": 13.3}}}, "structure": {"cell": {"a": 8.529, "c": 5.729}, "sites": [["Hf", "4d", "1/3", "2/3", 0], ["Hf", "6g", 0.2627, 0, 0.25], ["Cu", "2b", 0, 0, 0], ["Sb", "6g", 0.6136, 0, 0.25]], "relaxed_in": "r²SCAN", "starting_structure": "a calculated one from the Materials Project"}, "ground_state": {"method": "r²SCAN", "program": "dft", "energy_above_hull_meV_per_atom": 0, "magnetic_order": "none"}, "notes_on_the_results": {"notes": ["At Cu, a coarser mesh of k-points changes the gradient by 13%.", "By Löwdin's projections, Cu's d orbitals hold 9.62 electrons, and dxy + dx²−y² − (dxz + dyz)/2 − dz² is +0.01, with z along the axis of Vzz. These counts move charge from anions to cations, so they compare only between sites with like neighbours, and to about 0.03 electron. A positive imbalance makes Vzz more positive, but uneven p orbitals, which aren't counted, often outweigh it.", "At Hf1, Hf2 and Sb, a coarser mesh of k-points may change the gradient by up to a quarter, or by 0.04 × 10²¹ V/m² where it is small.", "Where the asymmetry is near 1, Vzz's sign and axis say little."]}, "run_times": {"this_property": ["r²SCAN single point with electric field gradients, 2 runs (18 atoms): 17 s (324 k-points) and 33 s (704 k-points) on 16 vCPUs (AMD EPYC).", "r²SCAN single point (18 atoms, 324 k-points): 31 s on 16 vCPUs (AMD EPYC).", "Together these used 22 vCPU-minutes."]}}